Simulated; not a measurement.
{"formula": "KSrPtO3", "space_group": "C2/m", "property": "band gap", "method": {"name": "HSE06, without phonons or spin–orbit coupling", "program": "dft", "known_error": "In our tests HSE06 left no gap in two magnets that are measured to have one of about 1 eV or more."}, "notes": ["The calculation keeps the crystal's symmetry, so it could miss a gap that needs orbitals or charges to order, or atoms to pair.", "Spin–orbit coupling, which is left out, can open a gap in a partly filled 4d or 5d shell.", "The remaining notes are on the crystal's structure and ground state.", "Without a U, r²SCAN can turn an insulating oxide or halide with moments into a metal.", "The magnetic orders were compared without spin–orbit coupling, which is strong on Pt, and can change which is lowest.", "r²SCAN can give a metal moments that are too large, or that the real one lacks, and can choose the wrong order."], "caution": "The crystal's structure or ground state is in some doubt; see the notes after the results.", "values": {"band_gap_eV": 0.0, "sizes_of_the_largest_moments_within_atomic_spheres_μB": {"Pt": 0.42, "O": 0.26}}, "structure": {"cell": {"a": 13.623, "b": 3.878, "c": 7.603, "beta": 105.79}, "sites": [["K", "4i", 0.1476, 0, 0.0687], ["Sr", "4i", 0.1566, 0, 0.5839], ["Pt", "4i", 0.496, 0, 0.7266], ["O", "4i", 0.0045, 0, 0.2861], ["O", "4i", 0.3429, 0, 0.6441], ["O", "4i", 0.3525, 0, 0.2015]], "relaxed_in": "r²SCAN", "starting_structure": "a calculated one from the Alexandria database"}, "ground_state": {"method": "r²SCAN", "program": "dft", "energy_above_hull_meV_per_atom": 60, "band_gap_eV": 0.0, "band_gap_with_spin_orbit_eV": 0.0, "magnetic_order": "antiferromagnetic", "kind_of_order_is_decided_in_this_method": false}, "notes_on_the_results": {"notes": ["The remaining notes are on the crystal's structure and ground state.", "The magnetic order is undecided, since the lowest states are too close to rank with confidence.", "Spin–orbit coupling takes the ground state's largest spin moment from 0.38 to 0.23 μB."]}, "run_times": {"this_property": ["HSE06 single point with band energies, 2 runs (24 atoms, 40 k-points, bands at 10 k-points, spin-polarised): 77 s to 2.4 min each on 32 vCPUs (Intel Xeon).", "PBEsol+U single point, 2 runs (24 atoms, 12 k-points, spin-polarised): 20 to 22 s each on 4 vCPUs (Intel Xeon).", "PBEsol+U search for the lowest filling of the orbitals (24 atoms, 12 k-points, spin-polarised, light settings): 2.4 min on 4 vCPUs (Intel Xeon).", "Together these used 2.2 vCPU-hours."]}}